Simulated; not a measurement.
{"formula": "BaHf(BO3)2", "space_group": "R-3", "property": "relaxed structure and formation energy", "method": {"name": "r²SCAN", "program": "dft", "known_error": "On oxides and halides in our tests, it missed measured formation enthalpies by 0.07 eV per atom and volumes by 1% on average. Its competing phases and elements may have used any of our builds. Put on one zero, their energies agreed within 0.13 meV per atom in nine of ten, but about one magnetic run in fifty ended in another state."}, "notes": ["A learned potential took the relaxation's first steps, and DFT finished it. No distortion of lower symmetry was looked for, except any that an order of spins or orbitals brings, so the crystal may be unstable against one.", "The values with spin–orbit coupling rest on a further run, with no atom moved. All the others leave it out.", "The hull is built from a list of measured and predicted phases of these elements, in the same method. Most of those were relaxed by a learned potential and then loosely by DFT, which in a few left the potential's cell as it was.", "In our tests the cohesive energies of 22 transition metals missed by 0.4 eV per atom on average, and a compound carries its elements' errors in proportion.", "The formation energy is relative to bcc Ba, hcp Hf, α-rhombohedral B and O₂ molecules.", "The gap in r²SCAN is typically 20 to 30% too narrow, by our tests."], "values": {"formation_energy_eV_per_atom": -3.206, "energy_above_hull_meV_per_atom": 0, "cohesive_energy_eV_per_atom": 6.99, "band_gap_eV": 5.42, "gap_is_direct": true, "least_direct_gap_eV": 5.42, "density_g_per_cm3": 5.53, "volume_Å3_per_atom": 13.03, "magnetic_order": "none", "formation_energy_with_spin_orbit_eV_per_atom": -3.205, "band_gap_with_spin_orbit_eV": 5.4, "least_direct_gap_with_spin_orbit_eV": 5.4, "dimensions_of_bonding": 3, "is_polar": false, "nearest_neighbours_Å": {"B–O": 1.37, "Hf–O": 2.07, "Ba–O": 2.8}, "neighbours": {"Ba": "12 O (6 at 2.80 and 6 at 3.28 Å)", "Hf": "6 O at 2.07 Å [HfO₆ octahedron]", "B": "3 O at 1.37 Å", "O": "1 B at 1.37 Å, 1 Hf at 2.07 Å (B–O–Hf 137°) and 2 Ba at 2.80 and 3.28 Å"}, "shortest_distances_of_other_pairs_Å": {"Ba–B": 3.39}, "lowest_mixture_of_other_formulas": [{"formula": "BaB2O4", "space_group": "P2_1/c", "share_of_atoms": 0.7, "formation_energy_eV_per_atom": -2.903, "structure_is_from": "our own calculations"}, {"formula": "HfO2", "space_group": "P2_1/c", "share_of_atoms": 0.3, "formation_energy_eV_per_atom": -3.802, "structure_is_from": "the Materials Project"}], "energy_above_that_mixture_meV_per_atom": -34}, "measured": ["Measured on BaHfB2O6 (R3c): volume 13.00 Å³/atom (295 K, diffraction)."], "structure": {"cell": {"a": 5.163, "c": 16.93}, "sites": [["Ba", "3a", 0, 0, 0], ["Hf", "3b", 0, 0, 0.5], ["B", "6c", 0, 0, 0.2377], ["O", "18f", 0.0333, 0.4618, 0.9061]], "relaxed_in": "r²SCAN", "before_relaxation": {"source": "a calculated one from the Alexandria database", "space_group": "R-3", "cell": {"a": 5.196, "c": 17.188}, "sites": [["Ba", "3a", 0, 0, 0], ["Hf", "3b", 0, 0, 0.5], ["B", "6c", 0, 0, 0.2368], ["O", "18f", 0.0326, 0.463, 0.9053]]}}, "notes_on_the_results": {"notes": ["Through its 12 O, Ba shares edges with 6 Ba, 6 Hf and 6 B. Through its 6 O, Hf shares edges with 6 Ba, and corners with 6 B. Through its 3 O, B shares edges with 3 Ba, and corners with 3 Hf.", "The BaB₂O₄ in the mixture lies 8 meV per atom below a measured form, which is in space group R3c (COD 2015570).", "Another structure of this formula, one from the Materials Project in space group R-3c, lies 1 meV per atom below the crystal, which counts as a tie, and has nearly the same volume.", "No moments survive from a start with parallel spins.", "The band gap is direct, at the zone-boundary point k = (0, 0, 1.5). Here k is in the reciprocal axes of the conventional cell."]}, "run_times": {"relaxation_and_ground_state": ["The learned potential PET-MAD, first guess at the structure, which DFT may not use (10 atoms): 13 s on 4 vCPUs (AMD EPYC).", "r²SCAN single point, 3 runs (10 atoms): from 3 s (4×4×4 k-mesh) to 7 s (81 k-points, spin-polarised) on 4 vCPUs (AMD EPYC), summing to 16 s.", "r²SCAN relaxation (10 atoms, 81 k-points, 4 steps): 8 s on 4 vCPUs (AMD EPYC).", "r²SCAN single point with band energies, 2 runs (10 atoms, 81 k-points): 6 s (bands at 12 k-points) and 9 s (bands at 91 k-points) on 4 vCPUs (AMD EPYC).", "r²SCAN+SOC single point with band energies (10 atoms, 4×4×4 k-mesh, bands at 7 k-points): 6 s on 4 vCPUs (AMD EPYC).", "Together these used 3.9 vCPU-minutes."]}}